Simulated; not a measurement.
{"series": "Guests put into the same voids of amorphous Ta₅₀Si₂₀N₃₀, in which only the guest changes", "guest": "Rh", "host": "amorphous Ta₅₀Si₂₀N₃₀", "what": "One extra Rh atom, put in turn into each cell's roomiest void and the roomiest that lies 4.5 Å or more from that, and the lowest way that was found out of the place in which it comes to rest. That can be the site of a host atom, which it has pushed away. These are single hops, often uphill or with neighbours moving too, and not a path across the film.", "method": "Plane-wave PAW DFT in our DFT code, in neutral cells at the host's own lattice, with a Gaussian smearing of 0.1 eV and no vibrational terms. r²SCAN relaxed the atoms to about 0.025 eV/Å, and ran climbing-image elastic bands to 0.06, at the one k-point (¼, ¼, ¼) and without the program's default test that a top has only one unstable direction. Its energies are single points with a search for lower electronic states, on a shifted 2×2×2 mesh, with a smooth cutoff centred on 510 eV, and are extrapolated to no smearing. PBEsol and RPBE have the same structures, scaled to the host's volume in that functional, with no relaxation or search of their own, so a very low barrier can come out negative. They start from r²SCAN's state, or for a foreign guest from V to Ni afresh, with a moment on it.", "search": "The learned potential PET-MAD-S 1.6 let the guest fall, up to six times, to any lower state that it found within 2 Å or behind a barrier under 0.3 eV. It then pulled it in up to 16 directions until it rested in a well 2 Å or more away, and relaxed up to six of those paths. r²SCAN ran up to four of the lowest. From r²SCAN's start, another learned potential then made bands to up to 32 points around the guest, and r²SCAN ran up to three of the lowest. Where r²SCAN met a lower start, both searches proposed again from there, for up to six rounds in all. r²SCAN's lowest band from the last start that moves the guest 1.8 Å or more is given, with any that ends in a well preferred.", "definitions": "The solution energy is the cell's with the guest, less the host's and that of an atom of the guest's element. Where the host relaxed to a lower state once the guest was taken out, that state is the reference (host_settled_by_eV). The barrier is the path's top over its start, and the top over the element is the sum of those two. Any settling of the glass along the path counts in its top and end. An element's reference is its crystal, relaxed in each functional: face-centred cubic Rh. A rate is (kT/h) exp(−barrier/kT), with that prefactor assumed, for a guest that is already at the start. It ignores the hop back, and so is no rate of diffusion. Neighbours lie within 0.45 Å of the sum of the two covalent radii. Charges and volumes are Bader's, and are null where the program warned of unstable basins at or beside the guest, and for Be, whose charges proved erratic. Moments are Hirshfeld's, and in a host that is otherwise no magnet a small one on the cell alone may be an artefact. atoms_near lists those within 3.6 Å of the guest, by their x, y and z from it in Å. band is at the one k-point, and gives each image's distance of the guest from its start in Å, and its energy in eV. Of the other bands, an unfinished one was usually stopped as too high, so its top is no saddle, and one to no well ends under 0.05 eV below its top. band's_warnings are the program's own codes. estimated_change_at_a_relaxed_volume_eV comes from the pressures and the bulk modulus, and isn't included in any value.", "lab_check": "This missed its check. It rests on three loose measurements of Cu's activation energy, with a mark of 25% on average. The last probably includes the energy of solution, and our mean top over the element is 58% under it. We found no value that we could use for amorphous Ta–N, Ta–Si–N, Ti–Si–N, W–N or a carbide. In 32 scored cases in metallic glasses the same barrier was on average 53% off, and too low in all. So these single hops' barriers and rates shouldn't be taken for those of long-range diffusion. No solution energy was checked.", "known_errors": "Sites differ, so in nitrides and carbides a case's mean solution energy has a standard error of about 0.24 eV (34% of its typical size), and its mean barrier one of 0.23 eV (18%). In other hosts those are 0.16 eV (26%) and 0.18 eV (16%). A missed path leaves a barrier too high, and a missed site leaves a solution energy too high and usually its barrier too low. A settling of the glass that no run exposed counts as binding, and leaves a solution energy too low. The later rounds of the search lowered the first round's top by over 0.1 eV in 161 of 791 voids. In 5% of hops the motion across the top is chiefly the host's, so the barrier of the guest's own step may differ. In 15 cases, a search twice as hard from another seed moved 90 solution energies by a mean of 0.24 eV (31% of their mean size): 22 down and 14 up by over 0.1 eV, and at worst by 2.0. It moved 88 barriers by a mean of 0.29 eV (22% of their mean size): 22 down and 24 up by over 0.1 eV, and at worst by 2.5. It moved those 15 cases' mean barriers by a mean of 0.16 eV (12% of their mean size). Going from the one k-point to the mesh moved 1309 barriers of voids and vacancies by a mean of 0.05 eV (5% of their mean size), and a 3×3×3 mesh then moved 16 voids' barriers by a mean of 0.02 eV (1% of their mean size). VASP's r²SCAN, on the same structures, differed from 23 barriers by a mean of 0.005 eV (0.5% of their mean size). The test of a top's order left 13 voids' barriers unchanged, 12 of them in metallic glasses. Three more, in trial cells of nitrides, gave no comparison, as the repeat found a lower start. No larger cell was tried.", "the_host": {"cells": "3 periodic cells with no surface, chosen from four or five for a low energy and no strong Bragg peak, though so small a cell can be partly ordered or demixed. Learned potentials quenched them from the melt (NEP89, under 1 GPa, at about 9, 30 and 100 K/ps), with springs to keep hot anions from pairing. The learned PET-MAD-S 1.6 annealed each briefly and kept whichever of 750 or more local disturbances, swaps of unlike atoms among them, lowered it, and r²SCAN relaxed it to about zero stress. Such a glass can still settle further, and a deposited film can be more porous, less pure or crystalline.", "atoms_in_a_cell": {"N": 33, "Si": 22, "Ta": 55}, "in_r²SCAN_without_spin": {"density_g_cm3": 12.28, "one_cell's_rough_bulk_modulus_GPa": 220, "states_at_the_Fermi_level_per_eV_and_atom": 0.37, "mean_Bader_charges_e": {"N": -1.72, "Si": -0.85, "Ta": 1.37}}}, "over_the_voids": {"solution_energy_eV": {"count": 6, "mean": {"r²SCAN": -0.78, "RPBE": -0.68}, "r²SCAN's_range": [-1.69, -0.08], "r²SCAN's_standard_error": 0.25, "methods'_agreement_beyond_0.05_eV": {"on_each_member's_sign": {"agree": 5, "disagree": 0, "too_close_to_tell": 1}, "on_each_pair's_order": {"agree": 14, "disagree": 0, "too_close_to_tell": 1}}}, "barrier_eV": {"count": 6, "mean": {"r²SCAN": 1.33, "PBEsol": 1.3, "RPBE": 1.22}, "r²SCAN's_range": [0.76, 2.03], "r²SCAN's_standard_error": 0.2, "methods'_agreement_beyond_0.05_eV": {"on_each_member's_sign": {"agree": 6, "disagree": 0}, "on_each_pair's_order": {"agree": 14, "disagree": 0, "too_close_to_tell": 1}}}, "top_over_the_element_eV": {"count": 6, "mean": {"r²SCAN": 0.56, "PBEsol": 0.63, "RPBE": 0.54}, "r²SCAN's_range": [-0.77, 1.34], "r²SCAN's_standard_error": 0.31, "methods'_agreement_beyond_0.05_eV": {"on_each_member's_sign": {"agree": 6, "disagree": 0}, "on_each_pair's_order": {"agree": 12, "disagree": 0, "too_close_to_tell": 3}}}}, "voids": [{"cell": 1, "solution_energy_eV": {"r²SCAN": -1.69, "PBEsol": -1.63, "RPBE": -1.55}, "barrier_eV": {"r²SCAN": 0.91, "PBEsol": 0.92, "RPBE": 0.84}, "top_over_the_element_eV": {"r²SCAN": -0.77, "PBEsol": -0.71, "RPBE": -0.71}, "end_over_start_eV": {"r²SCAN": 0.0, "PBEsol": 0.18, "RPBE": 0.11}, "log10_of_the_hop's_rate_per_s": {"100 °C": {"r²SCAN": 0.5, "PBEsol": 0.4, "RPBE": 1.6, "spread": 1.2}, "400 °C": {"r²SCAN": 6.3, "PBEsol": 6.2, "RPBE": 6.9, "spread": 0.7}}, "in_r²SCAN": {"start's_distance_from_the_void_Å": 0.6, "at_the_start": {"neighbours": {"Si": {"count": 4, "shortest_Å": 2.35, "mean_Å": 2.47}, "Ta": {"count": 4, "shortest_Å": 2.67, "mean_Å": 2.77}}, "charge_e": -1.23, "volume_Å³": 18.9, "moment_μB": 0.0, "atoms_near": "Si -1.54 -1.69 0.55; Si -0.60 -0.66 -2.19; Si 1.21 1.18 1.70; Ta 1.96 0.54 -1.74; Ta 0.70 -1.56 2.06; Ta -1.66 0.50 2.07; Si 2.58 -1.05 0.21; Ta -0.16 3.01 0.02; N -1.74 2.27 -1.30; N 1.04 2.57 -1.72; N -1.70 2.54 1.47"}, "host_atoms_displaced_over_1_Å_at_the_start": {}, "rise_in_the_cell's_pressure_on_insertion_GPa": 1.34, "estimated_change_at_a_relaxed_volume_eV": {"solution_energy": -0.03, "barrier": -0.03}, "at_the_top": {"neighbours": {"Si": {"count": 4, "shortest_Å": 2.27, "mean_Å": 2.36}, "Ta": {"count": 3, "shortest_Å": 2.68, "mean_Å": 2.8}}, "charge_e": -1.27, "volume_Å³": 19.6, "moment_μB": 0.0, "atoms_near": "Si -1.03 0.77 -1.87; Si 0.94 -2.09 -0.43; Si -1.88 -0.60 1.33; Si 2.35 0.14 0.75; Ta 1.58 1.83 -1.16; Ta 0.46 -0.34 2.63; Ta 0.65 -0.88 -2.83; Si 0.93 2.34 2.08; Si -0.18 -2.76 1.97; Si -2.57 -2.47 0.05; N 2.41 0.40 -2.62; Ta -1.89 1.70 2.54"}, "moving_most_across_the_top": "the guest", "at_the_end": {"neighbours": {"Si": {"count": 5, "shortest_Å": 2.27, "mean_Å": 2.35}, "Ta": {"count": 5, "shortest_Å": 2.95, "mean_Å": 3.12}}, "charge_e": -1.56, "volume_Å³": 19.8, "moment_μB": 0.0}, "jump_Å": 2.3, "neighbours_left_behind": 4, "other_atoms_that_moved_over_1_Å": [], "band": [[0.0, 0.0], [0.1, 0.19], [0.9, 0.85], [1.4, 0.98], [1.8, 0.89], [2.4, 0.34], [2.3, 0.17]], "other_bands'_tops_eV": ["0.99", "1.45 (unfinished)", "1.46 (unfinished)", "3.02 (unfinished)"], "moved_with_spin": false, "rise_in_the_cell's_pressure_from_start_to_top_GPa": 0.41}}, {"cell": 1, "took_the_site_of_a_host_atom": "Si", "solution_energy_eV": {"r²SCAN": -1.21, "PBEsol": -0.97, "RPBE": -1.06}, "barrier_eV": {"r²SCAN": 1.81, "PBEsol": 1.74, "RPBE": 1.65}, "top_over_the_element_eV": {"r²SCAN": 0.6, "PBEsol": 0.77, "RPBE": 0.59}, "end_over_start_eV": {"r²SCAN": 0.81, "PBEsol": 0.81, "RPBE": 0.81}, "log10_of_the_hop's_rate_per_s": {"100 °C": {"r²SCAN": -11.6, "PBEsol": -10.5, "RPBE": -9.5, "spread": 2.1}, "400 °C": {"r²SCAN": -0.4, "PBEsol": 0.2, "RPBE": 0.8, "spread": 1.2}}, "in_r²SCAN": {"start's_distance_from_the_void_Å": 1.9, "at_the_start": {"neighbours": {"Si": {"count": 2, "shortest_Å": 2.3, "mean_Å": 2.33}, "Ta": {"count": 7, "shortest_Å": 2.59, "mean_Å": 2.89}}, "charge_e": -1.46, "volume_Å³": 20.1, "moment_μB": 0.0, "atoms_near": "Si 2.01 -1.10 0.07; Si -1.46 -0.76 -1.71; Ta 0.85 1.17 -2.15; Ta -1.22 1.22 2.17; Ta 0.39 2.75 0.25; Ta -2.35 -1.45 0.71; Ta 0.05 -1.53 2.42; Ta 2.08 0.88 2.04; N -0.87 -2.80 0.97; N -1.70 2.67 0.55; N -1.98 -0.73 2.54; Ta 1.08 -1.83 -2.54; N 2.10 2.59 -1.25"}, "host_atoms_displaced_over_1_Å_at_the_start": {"Si": 2}, "rise_in_the_cell's_pressure_on_insertion_GPa": 1.41, "estimated_change_at_a_relaxed_volume_eV": {"solution_energy": -0.04, "barrier": -0.04}, "at_the_top": {"neighbours": {"Si": {"count": 4, "shortest_Å": 2.27, "mean_Å": 2.33}, "Ta": {"count": 4, "shortest_Å": 2.76, "mean_Å": 2.99}}, "charge_e": -1.34, "volume_Å³": 20.3, "moment_μB": 0.0, "atoms_near": "Si -0.25 -1.08 1.97; Si 1.54 1.64 0.48; Si 0.87 1.04 -1.90; Si -0.97 -2.22 -0.10; Ta -1.31 -0.68 -2.33; Ta -0.50 1.74 2.24; Si 2.53 -1.75 -0.38; Ta -1.58 2.22 -1.55; Ta 2.06 -0.01 2.44"}, "moving_most_across_the_top": "the guest", "at_the_end": {"neighbours": {"Si": {"count": 6, "shortest_Å": 2.28, "mean_Å": 2.39}, "Ta": {"count": 4, "shortest_Å": 2.87, "mean_Å": 3.0}}, "charge_e": -1.6, "volume_Å³": 18.6, "moment_μB": 0.0}, "jump_Å": 3.73, "neighbours_left_behind": 7, "other_atoms_that_moved_over_1_Å": ["Si 1.3"], "band": [[0.0, 0.0], [0.1, 0.14], [0.3, 0.42], [0.7, 0.55], [1.3, 0.7], [1.8, 1.25], [2.1, 1.58], [2.7, 1.83], [3.3, 1.49], [3.6, 1.14], [3.7, 0.96]], "other_bands'_tops_eV": ["2.32", "1.47 (to no well)", "2.32 (unfinished)", "2.33 (unfinished)", "2.13 (unfinished)"], "moved_with_spin": false, "rise_in_the_cell's_pressure_from_start_to_top_GPa": 0.63}}, {"cell": 2, "doubts": ["Some of these results are doubtful; see the notes after them."], "solution_energy_eV": {"PBEsol": -0.9, "RPBE": -0.65}, "barrier_eV": {"PBEsol": 1.21, "RPBE": 1.02}, "top_over_the_element_eV": {"PBEsol": 0.31, "RPBE": 0.36}, "end_over_start_eV": {"PBEsol": 0.85, "RPBE": 0.49}, "log10_of_the_hop's_rate_per_s": {"100 °C": {"r²SCAN": -2.3, "PBEsol": -3.5, "RPBE": -0.8, "spread": 2.7}, "400 °C": {"r²SCAN": 4.7, "PBEsol": 4.1, "RPBE": 5.5, "spread": 1.4}}, "host_settled_by_eV": {"r²SCAN": 1.34}, "in_r²SCAN": {"start's_distance_from_the_void_Å": 0.1, "at_the_start": {"neighbours": {"N": {"count": 1, "shortest_Å": 2.24, "mean_Å": 2.24}, "Si": {"count": 2, "shortest_Å": 2.35, "mean_Å": 2.49}, "Ta": {"count": 7, "shortest_Å": 2.59, "mean_Å": 2.87}}, "charge_e": -0.81, "volume_Å³": 16.7, "moment_μB": 0.0, "atoms_near": "N -1.88 -0.20 -1.21; Si 0.84 1.64 -1.47; N 0.27 1.96 1.67; Ta -0.94 -2.23 -0.93; Si 0.57 -2.15 1.39; Ta 0.14 0.14 2.68; Ta -2.69 -0.34 0.62; Ta 2.20 1.51 0.81; Ta 1.98 -1.47 -1.32; N 2.93 -0.28 0.05; N -2.27 1.87 0.67; Ta -0.78 -0.14 -2.94; Si -0.85 2.95 0.68; N -1.90 -0.07 2.61; N 0.42 -1.84 -2.63; N -2.30 -2.29 0.83; Ta -2.09 2.13 -1.53"}, "host_atoms_displaced_over_1_Å_at_the_start": {"N": 1, "Si": 1, "Ta": 1}, "rise_in_the_cell's_pressure_on_insertion_GPa": 0.75, "estimated_change_at_a_relaxed_volume_eV": {"solution_energy": 0.01, "barrier": -0.02}, "at_the_top": {"neighbours": {"N": {"count": 3, "shortest_Å": 2.1, "mean_Å": 2.2}, "Si": {"count": 2, "shortest_Å": 2.27, "mean_Å": 2.54}, "Ta": {"count": 6, "shortest_Å": 2.76, "mean_Å": 2.93}}, "charge_e": -0.46, "volume_Å³": 17.1, "moment_μB": 0.0, "atoms_near": "N 0.80 0.73 1.80; N -1.52 -1.14 -1.12; Si 1.51 0.54 -1.61; N -1.97 0.93 0.67; Ta -1.88 1.26 -1.57; Ta 2.58 0.58 0.86; Si -1.06 2.55 0.55; Ta -2.41 -1.34 0.66; Ta 0.43 -0.98 2.73; Ta -0.39 -1.03 -2.85; Ta -0.49 -3.08 -0.78; N -1.61 -1.04 2.62; N 3.14 -1.26 0.08"}, "moving_most_across_the_top": "the guest", "at_the_end": {"neighbours": {"N": {"count": 2, "shortest_Å": 2.01, "mean_Å": 2.05}, "Si": {"count": 2, "shortest_Å": 2.3, "mean_Å": 2.34}, "Ta": {"count": 7, "shortest_Å": 2.73, "mean_Å": 2.99}}, "charge_e": -0.67, "volume_Å³": 17.7, "moment_μB": 0.0}, "jump_Å": 2.07, "neighbours_left_behind": 5, "other_atoms_that_moved_over_1_Å": ["Si 1.2"], "band": [[0.0, 0.0], [0.0, 0.19], [0.1, 0.12], [0.2, 0.28], [0.6, 0.77], [1.0, 1.16], [1.4, 1.04], [1.7, 1.05], [1.9, 0.96], [2.1, 0.85]], "other_bands'_tops_eV": ["1.16", "1.16", "2.42 (unfinished)", "3.27 (unfinished)"], "moved_with_spin": false, "rise_in_the_cell's_pressure_from_start_to_top_GPa": 0.92}, "notes_on_the_results": {"doubts": ["The host settled by 1.3 eV around this guest, so its cell is no longer quite the one that other guests met."]}}, {"cell": 2, "took_the_site_of_a_host_atom": "Si", "solution_energy_eV": {"r²SCAN": -0.08, "PBEsol": -0.02, "RPBE": -0.18}, "barrier_eV": {"r²SCAN": 1.37, "PBEsol": 1.24, "RPBE": 1.29}, "top_over_the_element_eV": {"r²SCAN": 1.29, "PBEsol": 1.22, "RPBE": 1.11}, "end_over_start_eV": {"r²SCAN": 0.68, "PBEsol": 0.72, "RPBE": 0.76}, "log10_of_the_hop's_rate_per_s": {"100 °C": {"r²SCAN": -5.6, "PBEsol": -3.8, "RPBE": -4.5, "spread": 1.8}, "400 °C": {"r²SCAN": 2.9, "PBEsol": 3.9, "RPBE": 3.5, "spread": 1.0}}, "in_r²SCAN": {"start's_distance_from_the_void_Å": 2.4, "at_the_start": {"neighbours": {"Si": {"count": 2, "shortest_Å": 2.31, "mean_Å": 2.35}, "Ta": {"count": 6, "shortest_Å": 2.61, "mean_Å": 2.87}}, "charge_e": -1.35, "volume_Å³": 20.8, "moment_μB": 0.0, "atoms_near": "Si 0.79 1.38 -1.68; Si -1.50 0.15 1.85; Ta -1.18 -1.74 -1.56; Ta 2.02 -1.07 -1.68; Ta -2.59 1.20 -0.16; Ta 1.95 -1.65 1.35; Ta 0.65 0.87 2.78; Ta 0.16 3.00 0.26; Si -0.15 -1.58 2.75; Si -2.64 -1.75 0.76; N 1.50 2.58 1.71; N 2.51 0.11 2.42; N 0.39 -1.92 -2.98"}, "host_atoms_displaced_over_1_Å_at_the_start": {"Si": 1}, "rise_in_the_cell's_pressure_on_insertion_GPa": 2.42, "estimated_change_at_a_relaxed_volume_eV": {"solution_energy": -0.13, "barrier": 0.02}, "at_the_top": {"neighbours": {"Si": {"count": 2, "shortest_Å": 2.25, "mean_Å": 2.28}, "Ta": {"count": 9, "shortest_Å": 2.61, "mean_Å": 3.1}}, "charge_e": -1.45, "volume_Å³": 21.1, "moment_μB": 0.0}, "moving_most_across_the_top": "Si, 2.2 Å from the guest", "at_the_end": {"neighbours": {"N": {"count": 1, "shortest_Å": 2.26, "mean_Å": 2.26}, "Si": {"count": 2, "shortest_Å": 2.31, "mean_Å": 2.32}, "Ta": {"count": 8, "shortest_Å": 2.64, "mean_Å": 2.9}}, "charge_e": -1.35, "volume_Å³": 18.4, "moment_μB": 0.0}, "jump_Å": 2.21, "neighbours_left_behind": 2, "other_atoms_that_moved_over_1_Å": ["Si 2.8", "Ta 1.4", "Si 1.4", "Ta 1.4", "Si 1.1"], "band": [[0.0, 0.0], [0.3, 0.35], [1.1, 1.35], [1.7, 0.62], [1.7, 0.46], [1.7, 0.62], [1.8, 0.42], [1.8, 0.66], [1.9, 0.46], [2.0, 0.91], [2.2, 0.83]], "band's_warnings": ["neb_end_point"], "other_bands'_tops_eV": ["1.50", "1.83 (unfinished)", "2.09 (unfinished)", "2.19 (unfinished)", "2.20 (unfinished)"], "moved_with_spin": false, "rise_in_the_cell's_pressure_from_start_to_top_GPa": -0.18}}, {"cell": 3, "solution_energy_eV": {"r²SCAN": -0.2, "PBEsol": -0.18, "RPBE": -0.15}, "barrier_eV": {"r²SCAN": 0.76, "PBEsol": 0.51, "RPBE": 0.73}, "top_over_the_element_eV": {"r²SCAN": 0.56, "PBEsol": 0.34, "RPBE": 0.57}, "end_over_start_eV": {"r²SCAN": 0.5, "RPBE": 0.54}, "log10_of_the_hop's_rate_per_s": {"100 °C": {"r²SCAN": 2.6, "PBEsol": 5.9, "RPBE": 3.1, "spread": 3.3}, "400 °C": {"r²SCAN": 7.4, "PBEsol": 9.3, "RPBE": 7.7, "spread": 1.9}}, "in_r²SCAN": {"start's_distance_from_the_void_Å": 2.4, "at_the_start": {"neighbours": {"N": {"count": 1, "shortest_Å": 2.24, "mean_Å": 2.24}, "Si": {"count": 2, "shortest_Å": 2.25, "mean_Å": 2.28}, "Ta": {"count": 8, "shortest_Å": 2.51, "mean_Å": 2.97}}, "charge_e": -1.2, "volume_Å³": 18.7, "moment_μB": 0.0}, "host_atoms_displaced_over_1_Å_at_the_start": {"Si": 2}, "rise_in_the_cell's_pressure_on_insertion_GPa": 1.92, "estimated_change_at_a_relaxed_volume_eV": {"solution_energy": -0.08, "barrier": 0.03}, "at_the_top": {"neighbours": {"N": {"count": 2, "shortest_Å": 2.07, "mean_Å": 2.13}, "Si": {"count": 3, "shortest_Å": 2.45, "mean_Å": 2.68}, "Ta": {"count": 6, "shortest_Å": 2.53, "mean_Å": 2.81}}, "charge_e": -0.49, "volume_Å³": 16.0, "moment_μB": 0.0, "atoms_near": "N -0.04 -1.80 1.03; N -1.49 1.29 0.96; Si 1.47 1.71 -0.97; Ta 1.32 -2.02 -0.76; Ta -1.97 -0.81 1.48; Si -1.15 -1.66 -1.78; Ta -0.08 0.55 -2.69; Ta -1.06 2.56 -0.63; Si 2.89 -0.03 0.08; Ta 0.84 -0.94 2.64; N -1.96 1.31 -1.92; Ta -0.48 1.68 2.70; N 1.59 1.00 2.81; N -1.12 -0.36 3.18"}, "moving_most_across_the_top": "the guest", "at_the_end": {"neighbours": {"N": {"count": 2, "shortest_Å": 2.11, "mean_Å": 2.11}, "Si": {"count": 2, "shortest_Å": 2.41, "mean_Å": 2.42}, "Ta": {"count": 7, "shortest_Å": 2.52, "mean_Å": 2.93}}, "charge_e": -0.67, "volume_Å³": 16.2, "moment_μB": 0.0}, "jump_Å": 2.54, "neighbours_left_behind": 6, "other_atoms_that_moved_over_1_Å": ["Si 1.1", "Si 1.1"], "band": [[0.0, 0.0], [0.4, 0.17], [1.0, 0.42], [1.4, 0.45], [1.7, 0.58], [2.1, 0.77], [2.4, 0.64], [2.5, 0.55]], "other_bands'_tops_eV": ["0.77", "1.66 (unfinished)", "1.70 (unfinished)"], "moved_with_spin": false, "rise_in_the_cell's_pressure_from_start_to_top_GPa": -0.39}}, {"cell": 3, "took_the_site_of_a_host_atom": "Si", "solution_energy_eV": {"r²SCAN": -0.69, "PBEsol": -0.32, "RPBE": -0.48}, "barrier_eV": {"r²SCAN": 2.03, "PBEsol": 2.17, "RPBE": 1.78}, "top_over_the_element_eV": {"r²SCAN": 1.34, "PBEsol": 1.85, "RPBE": 1.3}, "end_over_start_eV": {"r²SCAN": 1.5, "PBEsol": 1.55, "RPBE": 1.28}, "log10_of_the_hop's_rate_per_s": {"100 °C": {"r²SCAN": -14.5, "PBEsol": -16.4, "RPBE": -11.1, "spread": 5.3}, "400 °C": {"r²SCAN": -2.0, "PBEsol": -3.1, "RPBE": -0.2, "spread": 2.9}}, "in_r²SCAN": {"start's_distance_from_the_void_Å": 2.3, "at_the_start": {"neighbours": {"N": {"count": 1, "shortest_Å": 2.51, "mean_Å": 2.51}, "Si": {"count": 3, "shortest_Å": 2.36, "mean_Å": 2.4}, "Ta": {"count": 8, "shortest_Å": 2.71, "mean_Å": 3.0}}, "charge_e": -1.22, "volume_Å³": 19.2, "moment_μB": 0.0, "atoms_near": "Si -0.04 -0.80 2.22; Si -1.88 -0.13 -1.51; Si -1.55 1.88 -0.20; N 2.49 -0.24 0.23; Ta 0.18 1.55 -2.22; Ta -0.18 -1.93 -2.16; Ta 1.69 -2.24 0.74; Ta -2.31 -1.59 0.81; Ta -1.86 1.05 2.23; Ta 2.45 -0.74 -1.75; Ta 2.22 0.30 2.25; Ta 2.45 2.00 -0.39; N -1.04 2.81 1.32; N 1.69 -2.65 -1.38"}, "host_atoms_displaced_over_1_Å_at_the_start": {"Si": 2}, "rise_in_the_cell's_pressure_on_insertion_GPa": 2.41, "estimated_change_at_a_relaxed_volume_eV": {"solution_energy": -0.13, "barrier": -0.26}, "at_the_top": {"neighbours": {"Si": {"count": 3, "shortest_Å": 2.23, "mean_Å": 2.37}, "Ta": {"count": 5, "shortest_Å": 2.45, "mean_Å": 2.86}}, "charge_e": -1.45, "volume_Å³": 20.0, "moment_μB": 0.0, "atoms_near": "Si 1.79 1.25 0.46; Si -0.06 -0.28 -2.32; Ta -0.32 -2.42 0.23; Si 1.57 -0.87 1.77; Ta -0.42 1.02 2.35; Ta -2.39 -0.37 -1.06; N 0.75 2.50 1.31; Ta 1.85 1.35 -2.17; N -2.63 -1.82 0.67; N 0.55 2.97 -1.64; Si -2.42 2.17 1.15; Ta -2.78 -0.31 2.03"}, "moving_most_across_the_top": "the guest", "at_the_end": {"neighbours": {"Si": {"count": 3, "shortest_Å": 2.34, "mean_Å": 2.43}, "Ta": {"count": 5, "shortest_Å": 2.47, "mean_Å": 2.71}}, "charge_e": -1.34, "volume_Å³": 18.7, "moment_μB": 0.0}, "jump_Å": 2.35, "neighbours_left_behind": 7, "other_atoms_that_moved_over_1_Å": ["Si 1.7"], "band": [[0.0, 0.0], [0.1, 0.58], [0.2, 0.69], [0.4, 0.72], [0.4, 1.08], [0.5, 1.06], [1.0, 1.04], [1.2, 1.51], [1.8, 2.08], [2.1, 1.77], [2.4, 1.58]], "other_bands'_tops_eV": ["2.48", "2.57 (unfinished)", "3.08 (unfinished)", "3.64 (unfinished)", "3.67 (unfinished)", "3.70 (unfinished)"], "moved_with_spin": false, "rise_in_the_cell's_pressure_from_start_to_top_GPa": 1.8}}], "run_times": ["a search for paths on the learned potential PET-MAD-S 1.6 (111 atoms): 5,709 s on 16 vCPUs (AMD EPYC).", "r²SCAN relaxations and elastic bands in our DFT code, for a guest in a void, 15 runs (111 atoms): 32 to 128 s each on one H200.", "searches for saddles and their ends with a learned potential, and not DFT, 7 runs (111 atoms): 69 to 138 s each on one shared H100.", "searches for lower electronic states, and single points in r²SCAN, PBEsol and RPBE, in our DFT code, 10 runs (110 to 111 atoms): 38 to 128 s each on one H200.", "a search for paths on the learned potential PET-MAD-S 1.6, 2 runs (111 atoms): 2,626 to 2,690 s each on 4 vCPUs (AMD EPYC).", "r²SCAN relaxation of an element's crystal in our DFT code (1 atoms): 9 s on 8 vCPUs (AMD EPYC).", "PBEsol relaxation of an element's crystal in our DFT code (1 atoms): 7 s on 8 vCPUs (AMD EPYC).", "RPBE relaxation of an element's crystal in our DFT code (1 atoms): 9 s on 8 vCPUs (AMD EPYC)."]}